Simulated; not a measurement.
{"formula": "Ba2Cu2Al", "space_group": "Immm", "property": "optical response and colour of a metal", "method": {"name": "r²SCAN", "program": "dft", "known_error": "In our tests on 21 metals, its reflectance near 633 nm missed the measured one by 4 percentage points in the median, but by 19 to 28 in copper, TiN and AuAl₂, and in an earlier test by 38 in VN."}, "notes": ["The spectrum is that of independent particles, without local fields or spin–orbit coupling. The free electrons' damping isn't calculated, but taken as 0.1 eV. The transitions between bands are smeared by 0.1 eV, and their lifetimes, which would smooth peaks and dips, are left out.", "A reflectance is a flat surface's at normal incidence, and the colour is that of its mirror reflection in daylight. They and ε are means over polarisations. The film is free-standing and has that mean ε, and the sunlight is AM1.5G. The sphere is far smaller than the wavelength, and a value for a range is a mean over photon energy. The dip is the lowest clear local minimum from 390 to 750 nm, and its place is only rough.", "r²SCAN puts the filled d bands of Cu too high, so any transitions from them begin too low, in a true metal by some tenths of an eV.", "The lowest plasmon is taken as the first energy at which ε₁ rises through zero with an ε₂ under 2, or under 5 if that zero is sharp. The strongest peak of energy loss can lie far higher. Over 8 eV ε₁ often grazes zero, so the plasmon can be many eV wide, and another zero could have counted. Its energy hasn't been tested against measurement."], "caution": "The crystal's structure or ground state is in some doubt; see the notes after the results.", "structure": {"cell": {"a": 4.402, "b": 6.38, "c": 10.075}, "sites": [["Ba", "4i", 0, 0, 0.3192], ["Cu", "4g", 0, 0.1901, 0], ["Al", "2b", 0, 0.5, 0.5]], "relaxed_in": "r²SCAN", "starting_structure": "a calculated one from the Alexandria database"}, "values": {"unscreened_plasma_energy_of_free_electrons_eV": 3.33, "least_unscreened_plasma_energy_over_polarisations_eV": 2.53, "polarisation_of_plasmon_and_onset": "along a", "lowest_plasmon_eV": 8.78, "interband_onset_eV": null, "reflectance_percent": {"450 nm": 47, "550 nm": 58, "633 nm": 58, "650 nm": 58}, "permittivity_at_633_nm": {"ε1": -4.2, "ε2": 13}, "dip_in_reflectance": {"wavelength_nm": 400, "reflectance_percent": 41}, "interband_ε2": {"0.5 eV": 47, "0.75 eV": 31, "1 eV": 30, "1.25 eV": 21, "1.5 eV": 19, "2 eV": 12, "3 eV": 6.4, "5 eV": 4.4}, "plasmonic_quality_−ε1/ε2_at_633_nm": 0.33, "colour_CIELAB": {"L*": 80, "a*": -3, "b*": 10, "C*": 10}, "sunlight_absorbed_by_an_opaque_piece_percent": 43, "daylight_through_a_10_nm_film_percent": 36, "width_of_hyperbolic_range_eV": 0.0, "absorption_of_a_small_sphere_in_water_um2_per_um3": {"400 to 700 nm": 27, "700 to 1350 nm": 5.9}, "mean_interband_ε2_from_800_to_2500_nm": 28}, "ground_state": {"method": "r²SCAN", "program": "dft", "energy_above_hull_meV_per_atom": 66, "magnetic_order": "none"}, "notes_on_the_results": {"notes": ["The free electrons' plasma energy is 3.33 eV (4.2 along a, 3.0 along b and 2.5 along c). The plasmon is given for light polarised along a, where the crystal conducts best. That polarisation's ε₁ first rises through zero at 2.94 eV, but with an ε₂ of 4.8 that is too damped to count as a plasmon. With such a loss a zero counts only if its width is under a fifth of its energy, and this one's width is 1.20 eV. The lowest zero that is sharp, or has little loss, is the plasmon at 8.78 eV.", "For light polarised along a, the ε₂ of the transitions between bands is already over 1 at 0.3 eV, the lowest energy that is looked at, so no onset is given. A clear window, in which it stays under 1 just above the plasmon, is looked for only where the plasmon lies under 5 eV.", "At 633 nm, by axis, ε is −11 + 7.8i along a, −8.3 + 19i along b and 6.8 + 11i along c. Depending on the polarisation, it reflects 73% along a, 63% along b and 38% along c, a contrast of 35 points.", "The absorption of a small sphere of it in water has no strong, clear peak between 0.5 and 5 eV, but rises to 113 μm² per μm³ by 5 eV. The sphere's plasmon needs ε₁ near −3.5 and a small ε₂.", "From 0.60 eV to 2.57 eV, ε₁ is negative for one polarisation and positive for another, and that is the widest of several such stretches. But to count as hyperbolic it has to be larger in size than ε₂ in both, and no such range is 0.05 eV wide. Within that stretch it comes nearest at 1.84 eV, where ε is −13 + 8.9i along a, −7.9 + 22i along b and 6.5 + 10i along c.", "The remaining notes are on the crystal's structure and ground state.", "Another structure of this formula, one from Alexandria in space group R-3m, lies 61 meV per atom below the crystal."]}, "run_times": {"this_property": ["r²SCAN single point with independent-particle optics (5 atoms, 540 k-points, 270-point k-mesh for the optics, 81 bands, k·p interpolation between the k-points): 77 s on 4 vCPUs (Intel Xeon)."]}}